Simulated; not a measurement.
{"formula": "TlCr2RhO8", "space_group": "P-3m1", "property": "band gap", "method": {"name": "HSE06, without phonons or spin–orbit coupling, but for the values that name the coupling", "program": "dft", "known_error": "In our tests on eight compounds of Cr, Fe, Co or Ni without moments, HSE06's gap was always wider than the measured one, by 0.5 to 2.3 eV, about as much as it lay above plain r²SCAN's."}, "notes": ["In our tests on eight semiconductors of Ru or Ir, HSE06's gaps were 0.3 eV wider than measured on average, and r²SCAN's were the nearer in six.", "HSE06's band edges were sought on its k-mesh, at points where the ground state's bands lie at or near their edges, and where its own levels pointed to a narrower gap. So a place that symmetry doesn't fix is usually taken from those bands, and is only rough.", "The change that spin–orbit coupling makes to the gap is from HSE06 made self-consistent with it.", "Coordinates of k are in the reciprocal axes of the conventional cell."], "structure": {"cell": {"a": 5.43, "c": 7.43}, "sites": [["Tl", "1a", 0, 0, 0], ["Cr", "2d", "1/3", "2/3", 0.2706], ["Rh", "1b", 0, 0, 0.5], ["O", "2d", "1/3", "2/3", 0.055], ["O", "6i", 0.1655, 0.8345, 0.3386]], "relaxed_in": "r²SCAN", "starting_structure": "a calculated one from the Alexandria database"}, "values": {"band_gap_eV": 2.41, "gap_type": "indirect", "valence_top_at": "L", "conduction_bottom_at": "near k = (0.18, 0.18, 0.5)", "least_direct_gap_eV": 2.63, "least_direct_gap_at": "near k = (0.2, 0.2, 0)", "band_gap_with_spin_orbit_eV": 2.4, "least_direct_gap_with_spin_orbit_eV": 2.61}, "ground_state": {"method": "r²SCAN", "program": "dft", "energy_above_hull_meV_per_atom": 33, "band_gap_eV": 1.27, "band_gap_with_spin_orbit_eV": 1.27, "magnetic_order": "none"}, "run_times": {"this_property": ["HSE06 single point with band energies, 2 runs (12 atoms): 12 s (18 k-points, bands at 4 k-points) and 29 s (100 k-points, bands at 6 k-points) on 16 vCPUs (Intel Xeon).", "HSE06+SOC single point with band energies (12 atoms, 18 k-points, bands at 4 k-points): 3.3 min on 16 vCPUs (Intel Xeon).", "Together these used 63 vCPU-minutes."]}}